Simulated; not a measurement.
{"formula": "CuPd3O6", "space_group": "R3", "property": "relaxed structure and formation energy", "method": {"name": "r²SCAN", "program": "dft", "known_error": "On oxides and halides in our tests, it missed measured formation enthalpies by 0.07 eV per atom and volumes by 1% on average. Its competing phases and elements may have used any of our builds. Put on one zero, their energies agreed within 0.13 meV per atom in nine of ten, but about one magnetic run in fifty ended in another state."}, "notes": ["A learned potential took the relaxation's first steps, and DFT finished it. No distortion of lower symmetry was looked for, except any that an order of spins or orbitals brings, so the crystal may be unstable against one.", "The hull is built from a list of measured and predicted phases of these elements, in the same method. Most of those were relaxed by a learned potential and then loosely by DFT, which in a few left the potential's cell as it was.", "In our tests the cohesive energies of 22 transition metals missed by 0.4 eV per atom on average, and a compound carries its elements' errors in proportion.", "The states at the Fermi level are averaged over about 0.1 eV.", "A label such as Pd1 counts that element's sites, in the structure's order.", "The formation energy is relative to fcc Cu, fcc Pd (ferromagnetic in r²SCAN, unlike the real metal; the moments lower that metal by about 10 meV per Pd atom) and O₂ molecules.", "r²SCAN binds monovalent Cu in oxides too weakly against divalent Cu and the metal, by about 0.1 eV for each Cu atom in our test against measurement. So it makes Cu₂O unstable against CuO and Cu, though the real one is stable.", "Without a U, r²SCAN can turn an insulating oxide or halide with moments into a metal.", "r²SCAN can give a metal moments that are too large, or that the real one lacks, and can choose the wrong order."], "values": {"formation_energy_eV_per_atom": -0.465, "energy_above_hull_meV_per_atom": 109, "cohesive_energy_eV_per_atom": 3.79, "band_gap_eV": 0.0, "states_at_fermi_level_per_eV_per_atom": 0.37, "unenhanced_sommerfeld_coefficient_mJ_per_K2_per_mol_of_atoms": 0.88, "density_g_per_cm3": 7.33, "volume_Å3_per_atom": 10.85, "magnetic_order": "ferrimagnetic", "kind_of_order_is_decided_in_this_method": true, "net_moment_μB_per_formula_unit": 0.99, "dimensions_of_bonding": 3, "is_polar": true, "nearest_neighbours_Å": {"Cu–O": 1.99, "Pd–O": 2.03}, "neighbours": {"Cu": "6 O (3 at 1.99 and 3 at 2.17 Å) [CuO₆ octahedron, angles 78 to 102°]", "Pd1": "6 O (3 at 2.05 and 3 at 2.06 Å) [PdO₆ octahedron, angles 83 to 98°]", "Pd2": "6 O (3 at 2.03 and 3 at 2.06 Å) [PdO₆ octahedron, angles 84 to 97°]", "Pd3": "6 O (3 at 2.06 and 3 at 2.14 Å) [PdO₆ octahedron, angles 80 to 102°]", "O1": "1 Cu at 1.99 Å and 3 Pd (2 at 2.06 and 1 at 2.14 Å)", "O2": "3 Pd (1 at 2.03, 1 at 2.05 and 1 at 2.06 Å) and 1 Cu at 2.17 Å"}, "shortest_distances_of_other_pairs_Å": {"Pd–Pd": 2.75, "Cu–Pd": 2.82}, "lowest_mixture_of_other_formulas": [{"formula": "PdO2", "space_group": "Pnnm", "share_of_atoms": 0.6, "formation_energy_eV_per_atom": -0.449, "structure_is_by_analogy": true}, {"formula": "CuPdO2", "space_group": "Pmna", "share_of_atoms": 0.4, "formation_energy_eV_per_atom": -0.711, "structure_is_from": "the Materials Project"}], "energy_above_that_mixture_meV_per_atom": 89}, "structure": {"cell": {"a": 5.17, "c": 14.055}, "sites": [["Cu", "3a", 0, 0, 0], ["Pd", "3a", 0, 0, 0.2006], ["Pd", "3a", 0, 0, 0.5118], ["Pd", "3a", 0, 0, 0.7076], ["O", "9b", 0.0008, 0.3072, 0.6049], ["O", "9b", 0.0109, 0.7023, 0.1066]], "relaxed_in": "r²SCAN", "before_relaxation": {"source": "a calculated one from the Alexandria database", "space_group": "R3", "cell": {"a": 5.249, "c": 14.196}, "sites": [["Cu", "3a", 0, 0, 0], ["Pd", "3a", 0, 0, 0.2024], ["Pd", "3a", 0, 0, 0.5108], ["Pd", "3a", 0, 0, 0.7078], ["O", "9b", 0.0018, 0.3051, 0.6066], ["O", "9b", 0.0077, 0.7008, 0.1062]]}}, "notes_on_the_results": {"notes": ["Through its 6 O, Cu shares a face with 1 Pd, edges with 3 Pd, and corners with 9 Pd. Through its 6 O, Pd1 shares a face with 1 Cu, edges with 3 Pd, and corners with 3 Cu and 6 Pd (Pd–O–Pd 130 to 133°). Through its 6 O, Pd2 shares a face with 1 Pd, edges with 3 Pd, and corners with 6 Cu and 3 Pd (Pd–O–Pd 120°). Through its 6 O, Pd3 shares a face with 1 Pd, edges with 3 Cu, and corners with 9 Pd (Pd–O–Pd 120 to 133°).", "The crystal lies 109 meV per atom above another structure of this formula, one from OQMD in space group Cmmm. That structure has a formation energy of −0.573 eV per atom and 10.9 Å³ per atom, and is listed with 10 atoms in its primitive cell. On its own mesh of k-points, that structure's gap is zero in r²SCAN (a full calculation may find another magnetic order, and a gap that differs by about 1 eV)."]}, "run_times": {"relaxation_and_ground_state": ["The learned potential PET-MAD, first guess at the structure, which DFT may not use (10 atoms): 12 s on 4 vCPUs (AMD EPYC).", "r²SCAN single point, 8 runs (10 atoms): from 15 s (98 k-points, spin-polarised) to 50 s (320 k-points, spin-polarised, light settings) on 4 vCPUs (Intel Xeon), summing to 3.6 min.", "r²SCAN single point, 9 runs: from 11 s (20 atoms, 196 k-points, spin-polarised, light settings) to 51 s (20 atoms, 500 k-points, spin-polarised) on 16 vCPUs, summing to 3.1 min.", "r²SCAN relaxation, 3 runs: from 15 s (10 atoms, 7×7×7 k-mesh, 5 steps) to 70 s (20 atoms, 196 k-points, spin-polarised, 5 steps) on 16 vCPUs (Intel Xeon), summing to 2.0 min.", "r²SCAN single point with band energies, 3 runs (10 atoms, 10×10×10 k-mesh, spin-polarised): from 28 s (bands at 19 k-points) to 43 s (bands at 66 k-points) on 16 vCPUs, summing to 1.8 min.", "Together these used 2.1 vCPU-hours."]}}